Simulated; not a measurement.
{"formula": "La2CoFeO6", "space_group": "R-3", "property": "phonon spectrum", "method": {"name": "harmonic phonons by finite displacements in r²SCAN+U", "program": "The DFT code for the forces and phonopy 4.13 for the interpolation, with our own scripts for the force constants and sums", "known_error": "In our tests of r²SCAN on magnetic insulators, mostly with a U, the highest optical frequency at Γ, without any longitudinal shift, was typically 1% from the measured one and at worst 35% (17 crystals), and the entropy, which lacks the spins' part, up to 22% too low (4)."}, "notes": ["The force constants are from frozen waves at 8 distinct wavevectors, on a superlattice that is at least 10 Å across.", "Its magnetic state has less symmetry than its space group, as has any distortion that comes with it, which can split modes, and where it makes two kinds of one named point, the softer is listed.", "The LO–TO splitting is from Born charges and ε∞ found by perturbation theory with PBEsol+U, on the crystal as relaxed in PBEsol+U, with a U of 3.32 eV on Co and 3.5 eV on Fe, so the longitudinal modes and the highest frequency are less sure than the rest.", "The sums over the modes are given whether or not the crystal survives to each temperature, and leave out anharmonicity, thermal expansion and the spins' part.", "An instability between the calculated wavevectors could be missed, as could a weak one to a uniform strain.", "The Debye temperature is that of a Debye spectrum with the same mean frequency, and can lie far from the usual one, which rests on the sound waves.", "The dispersion's lines are in the reciprocal axes of the conventional cell, and run from Γ up to the wave that doubles the primitive cell. A point with * is interpolated, which is least sure for the lowest branches, and can make a real mode imaginary. At ζ = 0 the longitudinal modes have their shift for that direction. The moments make some equivalent directions unlike. Each line is only one of those, and its indices don't say which.", "Wavevectors q are in the reciprocal axes of the conventional cell.", "The remaining notes are on the crystal's structure and ground state.", "In our tests on oxides, the gap in r²SCAN with a U missed measured ones by 0.5 eV on average, and was about as often too wide as too narrow.", "r²SCAN+U can choose the wrong magnetic order, or give one to a crystal that really has none."], "values": {"has_imaginary_modes": false, "highest_frequency_cm-1": 693, "optical_frequencies_at_gamma_cm-1": [54, 54, 122, 130, 165, 165, 166, 166, 266, 266, 266, 291, 309, 309, 374, 375, 398, 404, 404, 424, 424, 511, 511, 547, 571, 572, 676], "frequencies_at_zone_boundary_cm-1": {"q = (0, 1/2, 1)": [65, 83, 103, 108, 122, 125, 179, 185, 193, 236, 247, 249, 272, 294, 304, 314, 335, 335, 362, 377, 397, 429, 484, 498, 518, 541, 565, 566, 617, 660], "q = (1/2, 0, 1/2)": [77, 95, 99, 110, 112, 130, 157, 164, 178, 198, 249, 258, 260, 276, 278, 314, 332, 342, 368, 386, 396, 412, 491, 498, 529, 533, 537, 548, 658, 693], "q = (0, 0, 3/2)": [101, 101, 107, 115, 115, 132, 196, 196, 199, 199, 254, 272, 279, 279, 306, 327, 327, 335, 389, 389, 418, 418, 443, 453, 527, 527, 548, 548, 647, 690]}, "dispersion_cm-1": {"(ζ, 0, 0)": {"ζ = 0": [0, 0, 0, 54, 54, 122, 130, 165, 165, 166, 200, 265, 266, 269, 291, 309, 349, 374, 375, 398, 404, 424, 424, 477, 511, 511, 547, 571, 650, 676], "ζ = 3/4*": [85, 93, 102, 116, 125, 138, 177, 180, 187, 198, 220, 263, 274, 283, 293, 312, 337, 357, 366, 387, 401, 411, 470, 478, 518, 526, 543, 563, 641, 680], "ζ = 3/2": [65, 83, 103, 108, 122, 125, 179, 185, 193, 236, 247, 249, 272, 294, 304, 314, 335, 335, 362, 377, 397, 429, 484, 498, 518, 541, 565, 566, 617, 660]}, "(ζ, ζ, 0)": {"ζ = 0": [0, 0, 0, 54, 54, 122, 130, 165, 165, 166, 200, 265, 266, 269, 291, 309, 349, 374, 375, 398, 404, 424, 424, 477, 511, 511, 547, 571, 650, 676], "ζ = 1/3*": [77, 90, 91, 104, 118, 138, 172, 187, 201, 220, 240, 248, 258, 273, 301, 318, 321, 351, 369, 383, 400, 415, 493, 498, 525, 537, 542, 560, 644, 676], "ζ = 1/2": [65, 83, 103, 108, 122, 125, 179, 185, 193, 236, 247, 249, 272, 294, 304, 314, 335, 335, 362, 377, 397, 429, 484, 498, 518, 541, 565, 566, 617, 660]}, "(0, 0, ζ)": {"ζ = 0": [0, 0, 0, 54, 54, 122, 165, 165, 166, 166, 190, 265, 265, 266, 309, 309, 347, 374, 395, 402, 404, 404, 424, 424, 511, 511, 571, 571, 635, 676], "ζ = 3/4*": [70, 70, 107, 107, 111, 116, 171, 171, 182, 182, 196, 275, 275, 280, 314, 314, 320, 364, 396, 396, 419, 423, 423, 429, 516, 516, 563, 563, 641, 683], "ζ = 3/2": [101, 101, 107, 115, 115, 132, 196, 196, 199, 199, 254, 272, 279, 279, 306, 327, 327, 335, 389, 389, 418, 418, 443, 453, 527, 527, 548, 548, 647, 690]}}, "density_of_states": {"bin_width_cm-1": 40, "percent_of_modes": [0, 3, 13, 5, 10, 5, 8, 9, 6, 10, 4, 2, 6, 10, 2, 1, 4, 2]}, "mean_frequency_cm-1": 323, "mean_frequency_by_element_cm-1": {"La": 128, "Co": 325, "Fe": 268, "O": 397}, "debye_temperature_of_the_mean_frequency_K": 620, "widest_gap_cm-1": 45, "branch_groups": [{"branches": 24, "range_cm-1": [0, 502], "kinetic_energy_percent": {"O": 52, "La": 25, "Fe": 12, "Co": 11}}, {"branches": 4, "range_cm-1": [511, 572], "kinetic_energy_percent": {"O": 92}}, {"branches": 2, "range_cm-1": [617, 693], "kinetic_energy_percent": {"O": 94}}], "zero_point_energy_meV_per_atom": 60.1, "vibrational_free_energy_meV_per_atom": {"50 K": 60, "100 K": 58, "200 K": 48, "298 K": 30, "600 K": -62, "1000 K": -240}, "vibrational_entropy_J_per_K_mol_atoms": {"50 K": 1.4, "100 K": 5.3, "200 K": 13.8, "298 K": 21.1, "600 K": 36.4, "1000 K": 48.7}, "isochoric_heat_capacity_J_per_K_mol_atoms": {"50 K": 3.2, "100 K": 8.5, "200 K": 16.2, "298 K": 19.9, "600 K": 23.5, "1000 K": 24.4}, "isochoric_specific_heat_at_298_K_J_per_g_K": 0.408, "mean_on_site_force_constant_N_per_m": {"La": 172, "Co": 423, "Fe": 266, "O": 172}, "rms_displacement_along_one_axis_at_298_K_Å": {"La": 0.071, "Co": 0.052, "Fe": 0.06, "O": 0.087}, "rms_displacement_along_one_axis_at_0_K_Å": {"La": 0.033, "Co": 0.033, "Fe": 0.036, "O": 0.058}, "rms_displacement_by_axis_at_298_K_Å": {"La": {"c": 0.073, "perpendicular to c": 0.07}, "Co": {"c": 0.052, "perpendicular to c": 0.052}, "Fe": {"c": 0.06, "perpendicular to c": 0.06}, "O": {"c": 0.093, "perpendicular to c": 0.083}}}, "structure": {"cell": {"a": 5.506, "c": 13.234}, "sites": [["La", "6c", 0, 0, 0.2491], ["Co", "3a", 0, 0, 0], ["Fe", "3b", 0, 0, 0.5], ["O", "18f", 0.0061, 0.4447, 0.7491]], "relaxed_in": "r²SCAN+U (U = 2.3 eV on Co and 2.5 eV on Fe)", "starting_structure": "a calculated one from the Open Quantum Materials Database"}, "ground_state": {"method": "r²SCAN+U", "program": "dft", "energy_above_hull_meV_per_atom": 0, "magnetic_order": "ferromagnetic"}, "notes_on_the_results": {"notes": ["The optical frequencies at Γ are without the shift of the longitudinal modes, which takes none above the highest.", "The zone's boundary is listed only where a wave doubles the cell. The softest mode there has 73% of its kinetic energy on La and 27% on O. O moves furthest.", "The forces are those of its calculated ferromagnetic order at 0 K."]}, "run_times": {"this_property": ["r²SCAN+U single point, 151 runs (spin-polarised): from 14 s (10 atoms, 6×6×6 k-mesh) to 77 s (20 atoms, 108 k-points) on 16 vCPUs (AMD EPYC), summing to 1.8 h.", "PBEsol+U single point (10 atoms, 80 k-points, spin-polarised): 11 s on 4 vCPUs (AMD EPYC).", "PBEsol+U relaxation, 2 runs (10 atoms, spin-polarised): 12 s (80 k-points, 7 steps) and 17 s (7×7×7 k-mesh, 2 steps) on 16 vCPUs (AMD EPYC).", "PBEsol+U single point with band energies, 2 runs (10 atoms, 7×7×7 k-mesh, spin-polarised): 17 s (bands at 87 k-points) and 23 s (bands at 264 k-points) on 16 vCPUs (AMD EPYC).", "PBEsol+U DFPT permittivity and Born charges with their ground state (10 atoms, 5×5×5 k-mesh, further k-points of its own for the field's response, spin-polarised): 51 s on 16 vCPUs (AMD EPYC).", "phonopy, phonon spectrum and thermal properties from given force constants (10 atoms): 5 s on 4 vCPUs (Intel Xeon).", "phonopy, phonon density of states from given force constants (10 atoms): 3 s on 4 vCPUs (Intel Xeon).", "phonopy, phonon dispersion from given force constants (10 atoms): 1 s on 4 vCPUs (Intel Xeon).", "Together these used 29 vCPU-hours."]}}